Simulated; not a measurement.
{"formula": "MgAu2Zn4", "space_group": "R-3m", "property": "orbital make-up of the electronic states", "method": {"name": "r²SCAN, with Löwdin's projections of the states", "program": "our DFT code", "known_error": "In our tests on 61 crystals, our DFT code and VASP agreed within 0.05 eV on a centre and 1 point on a share nine times in ten, but another choice of orbitals often changes a share by 10 to 60% of itself, and typically moves a centre by 0.1 eV, or by 0.3 for an early metal's d and 0.7 for a metal's p."}, "notes": ["Our DFT code projects the states on free atoms' orbitals, made orthogonal by Löwdin's method, and our own script averages over energy, so counts and shares are approximate.", "A shell's centre is the mean energy of the middle 80% of its filled states, over all its element's atoms, and its marks are the means around their 10% and 90% points. Its count includes its share of the bonds, so a formally empty shell has one too.", "In our tests against measurement (in arXiv:1505.05245 and arXiv:2007.11150), r²SCAN put the d states of Zn and Cd 1.6 to 3.2 eV too high.", "Energies are from the Fermi level, and states are counted down to −12 eV, or −17 for Zn 3d. A shell may have gaps between its marks, so its centre is a mean and needn't be a level. Weight in a distant band can pull a mark far out, and the centre too.", "Densities of states are of both spins, and are converged to about 5%, except beside narrow peaks and in dips. Those at the Fermi level are averaged over about 0.1 eV, so beside a steep edge they take in its tail.", "These states are calculated without spin–orbit coupling, which would split Au 5d."], "caution": "Some of these results are doubtful; see the notes after them.", "values": {"filled_shells": {"Au 5d": {"electrons_per_atom": 9.8, "centre_eV": -5.44, "lower_mark_eV": -7.3, "upper_mark_eV": -4.4}, "Zn 3d": {"electrons_per_atom": 10.0, "centre_eV": -7.72, "lower_mark_eV": -8.1, "upper_mark_eV": -6.9}}, "states_at_the_fermi_level_per_eV_per_atom": 0.26, "mean_states_per_eV_per_atom_in_ranges_from_the_fermi_level": {"−1.5 to 0 eV": 0.29, "−0.3 to 0 eV": 0.26, "0 to 0.3 eV": 0.27, "0 to 1.5 eV": 0.24}, "shares_at_the_fermi_level_percent": {"Au 5d": 5, "Zn 3d": 1, "the rest": 93}, "states_at_the_fermi_level_per_eV_per_atom_of_its_element": {"Au 5d": 0.049, "Zn 3d": 0.005}}, "structure": {"cell": {"a": 4.414, "c": 20.626}, "sites": [["Mg", "3a", 0, 0, 0], ["Au", "6c", 0, 0, 0.2572], ["Zn", "6c", 0, 0, 0.1324], ["Zn", "6c", 0, 0, 0.3977]], "relaxed_in": "r²SCAN", "starting_structure": "a calculated one from the Alexandria database"}, "ground_state": {"method": "r²SCAN", "program": "our DFT code", "energy_above_hull_meV_per_atom": 29, "magnetic_order": "none"}, "notes_on_the_results": {"notes": ["Within 1.5 eV of the Fermi level the density of states, per eV and atom and averaged over about 0.1 eV, is highest (0.31) at −0.95 eV. Within 1.5 eV of the Fermi level it is lowest (0.19) at +1.45 eV.", "The rest of the states lies in shells that aren't named, such as most elements' outer s, or in no orbital, as between the atoms. At the Fermi level it is so large that the named shells are a poor description. Most metals' empty p shells aren't projected on, so their neighbours' counts and shares take in part of that weight."]}, "run_times": {"this_property": ["Our DFT code, r²SCAN single point with density of states (7 atoms, 10×10×10 k-mesh, 18×18×18 k-mesh for the density of states): 21 s on 16 vCPUs (AMD EPYC)."]}}